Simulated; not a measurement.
{"formula": "MgZr2Pt9", "space_group": "P4/mmm", "property": "orbital make-up of the electronic states", "method": {"name": "r²SCAN, with Löwdin's projections of the states", "program": "our DFT code", "known_error": "In our tests on 61 crystals, our DFT code and VASP agreed within 0.05 eV on a centre and 1 point on a share nine times in ten, but another choice of orbitals often changes a share by 10 to 60% of itself, and typically moves a centre by 0.1 eV, or by 0.3 for an early metal's d and 0.7 for a metal's p."}, "notes": ["Our DFT code projects the states on free atoms' orbitals, made orthogonal by Löwdin's method, and our own script averages over energy, so counts and shares are approximate.", "A shell's centre is the mean energy of the middle 80% of its filled states, over all its element's atoms, and its marks are the means around their 10% and 90% points. Its count includes its share of the bonds, so a formally empty shell has one too.", "Energies are from the Fermi level, and states are counted down to −12 eV, or −17 for Zr 4d. A shell may have gaps between its marks, so its centre is a mean and needn't be a level. Weight in a distant band can pull a mark far out, and the centre too.", "Densities of states are of both spins, and are converged to about 5%, except beside narrow peaks and in dips. Those at the Fermi level are averaged over about 0.1 eV, so beside a steep edge they take in its tail.", "The rest of the states lies in shells that aren't named, such as most elements' outer s, or in no orbital, as between the atoms. Most metals' empty p shells aren't projected on, so their neighbours' counts and shares take in part of that weight.", "These states are calculated without spin–orbit coupling, which would split Pt 5d."], "values": {"filled_shells": {"Zr 4d": {"electrons_per_atom": 2.9, "centre_eV": -3.67, "lower_mark_eV": -6.2, "upper_mark_eV": -0.8}, "Pt 5d": {"electrons_per_atom": 9.0, "centre_eV": -3.46, "lower_mark_eV": -5.7, "upper_mark_eV": -1.1}}, "states_at_the_fermi_level_per_eV_per_atom": 0.54, "mean_states_per_eV_per_atom_in_ranges_from_the_fermi_level": {"−1.5 to 0 eV": 0.77, "−0.3 to 0 eV": 0.71, "0 to 0.3 eV": 0.37, "0 to 1.5 eV": 0.19}, "shares_at_the_fermi_level_percent": {"Pt 5d": 84, "Zr 4d": 5, "the rest": 11}, "states_at_the_fermi_level_per_eV_per_atom_of_its_element": {"Zr 4d": 0.16, "Pt 5d": 0.6}}, "structure": {"cell": {"a": 3.997, "c": 11.932}, "sites": [["Mg", "1a", 0, 0, 0], ["Zr", "2g", 0, 0, 0.327], ["Pt", "1c", 0.5, 0.5, 0], ["Pt", "2e", 0, 0.5, 0.5], ["Pt", "2h", 0.5, 0.5, 0.3322], ["Pt", "4i", 0, 0.5, 0.1639]], "relaxed_in": "r²SCAN", "starting_structure": "a calculated one from the Alexandria database"}, "ground_state": {"method": "r²SCAN", "program": "our DFT code", "energy_above_hull_meV_per_atom": 0, "magnetic_order": "none"}, "notes_on_the_results": {"notes": ["Within 1.5 eV of the Fermi level the density of states, per eV and atom and averaged over about 0.1 eV, is highest (0.95) at the lower end of that range. Within 1.5 eV of the Fermi level it is lowest (0.040) at +0.70 eV."]}, "run_times": {"this_property": ["Our DFT code, r²SCAN single point with density of states (12 atoms, 243 k-points, 1,734-point k-mesh for the density of states): 20 s on 16 vCPUs (AMD EPYC)."]}}